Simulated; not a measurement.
{"subject": "Segregation of Cl in place of Co to the coincidence interface of Si-terminated CoSi2(111) with Ti(0001)", "series": ["Guests in place of Co at the coincidence interface of Si-terminated CoSi2(111) with Ti(0001), in which the guest changes", "Cl in place of Co at the interfaces of CoSi2 (fluorite), in which the other material or the faces that meet changes"], "method": "Plane-wave PAW r²SCAN, at a cutoff of 510 eV, with no spin–orbit coupling, zero-point energy or entropy. The periodic cell has 153 sites and one guest for every 0.86 nm² of the interface, 9.9 Å from its images. Its size is fixed, and its second interface, whose atoms are held, is 15.2 Å away across the CoSi2. The learned potential PET-MAD proposed forms at the interface from 30 starts. r²SCAN relaxed 4 of those forms, mostly the likeliest to be lowest. The perfect crystal, in a cell of 96 sites, was searched likewise. Throughout, the perfect crystal included, the guest replaces one Co atom. It may prefer another sort of site, which isn't compared here. A guest beside a vacancy wasn't tried, and a large one may lie lower there. Nor was it tried on the sites of the Ti or inside that, where it may lie lower. Relaxations ran to 0.015 eV/Å, looser than the program's default, on 4 k-points with a Gaussian smearing of 0.25 eV. Each energy is a single point on 30 k-points, at a smearing of 0.15 eV, with a search for lower electronic states, extrapolated to no smearing. In those the program solves a few k-points and interpolates to the rest, which isn't its default, and the search's trials take a coarser mesh. The other cells' meshes are about as dense. The other methods are such single points on r²SCAN's lowest structures, scaled to their own volume of CoSi2: PBEsol (390 eV, lengths × 0.9993) and RPBE (390 eV, lengths × 1.0144). Neighbours are an element's atoms up to 1.25 times as far as its nearest. A Bader charge is left out where the program warned that the basins are ill-defined. A segregation energy is a form's energy less that of the guest's lowest form in the perfect crystal, so a negative one means that the interface binds it. The perfect crystal's lowest form was also relaxed in r²SCAN in a cell of 324 sites. That changes its lowest energy by -0.15 eV in r²SCAN, and the segregation energies count from there. PBEsol and RPBE take r²SCAN's change. Whether the guest would dissolve or precipitate isn't tested.", "known_errors": "In our tests on 6 cases at interfaces, twice the area moved the lowest segregation energy by 0.04 eV on average (8% of the mean size, and at most 0.11 eV), and the change in the work of separation by 0.07 eV on average (8% of the mean size, and at most 0.18 eV). Harder searches on other potentials found a form over 0.05 eV lower, in the bulk or at the interface, in none of 20 random cases, and on the faces in 4 of 20. None of those tests had a compound wire or SiO2. ", "lab_check": "Too few measurements could be compared to pass or fail our segregation energies at interfaces. Against the only one, a loosely measured enthalpy at Al's interface with Al₂O₃, r²SCAN bound the guest too weakly, by 57% of the measured size.", "clean_interface": {"method": "r²SCAN", "surface_cells_of_wire_and_partner": [7, 12], "angle_between_their_shortest_lattice_vectors_deg": 10.9, "wire_strain_percent": 0, "partner_principal_strains_percent": [-2.2, -2.2], "wire_thickness_A": 15.2, "partner_thickness_A": 9.3, "wire_atoms_in_a_full_layer": 21, "wire_atoms_added_at_the_interface": 0, "wires_outer_layers": [{"atoms": 21, "spacing_from_the_partners_first_layer_A": 2.54}], "pairs_across_the_interface": {"Co-Ti": {"shortest_A": 2.64, "within_3.43_A": {"pairs_per_nm2": 22.2, "mean_A": 2.83}}, "Si-Ti": {"shortest_A": 2.46, "within_3.25_A": {"pairs_per_nm2": 37.4, "mean_A": 2.69}}}, "a_layer_of_the_wire": "It has 3 planes, over which its values are means. The outermost plane is 1.81 Å from the partner's first layer.", "work_of_separation_J_m2": 4.07, "work_of_parting_one_layer_within_the_wire_J_m2": 3.36, "partner": "Every layer of it has distorted, by 0.51 to 0.93 Å.", "doubts": ["Some of these results are doubtful; see the notes after them."], "found_by": "learned potentials' searches over translations and the number of the wire's formula units, with the lowest forms relaxed in r²SCAN. The orientation and termination were chosen, and the interface was kept sharp.", "notes_on_the_results": {"doubts": ["It has an electronic state 0.18 eV a cell below the one in which it was relaxed."]}}, "doubts": ["Some of these results are doubtful; see the notes after them."], "in_the_perfect_crystal": [{"form": "in place of Co", "r²SCAN": {"site_without_the_guest": {"neighbours": "8 Si at a mean 2.30 Å", "Voronoi_volume_A3": 10.6}, "guest_to_neighbours_A": {"Si": [2.61, 2.61, 2.61, 2.61, 2.61, 2.61, 2.61, 2.61]}, "guest_Voronoi_volume_A3": 15.4, "largest_move_of_the_host_A": 0.31, "guest_Bader_charge_e": -0.88, "guest_Hirshfeld_moment_muB": 0.0}, "PBEsol": {"guest_Hirshfeld_moment_muB": 0.0}, "RPBE": {"guest_Hirshfeld_moment_muB": 0.0}}], "at_the_interface": [{"form": "in place of Co, 0.4 Å from the plane (the tightest site)", "such_places_per_nm2": 1.17, "note": "The guest or the wire has displaced an atom of the other material, so the interface is no longer sharp.", "r²SCAN": {"site_without_the_guest": {"neighbours": "7 Si at a mean 2.28 Å and 1 Ti at a mean 2.64 Å", "Voronoi_volume_A3": 10.7}, "guest_off_that_site_A": 3.07, "guest_to_neighbours_A": {"Co": [2.19, 2.31], "Ti": [2.29, 2.39, 2.42, 2.45], "Si": [2.75, 3.12, 3.26, 3.33]}, "guest_Voronoi_volume_A3": 12.5, "largest_move_of_the_host_A": 3.11, "guest_Bader_charge_e": -0.95, "guest_Hirshfeld_moment_muB": 0.01, "segregation_energy_eV": -2.65}}, {"form": "in place of Co, 1.5 Å from the plane (the roomiest site)", "such_places_per_nm2": 3.5, "r²SCAN": {"site_without_the_guest": {"neighbours": "7 Si at a mean 2.33 Å and 3 Ti at a mean 2.81 Å", "Voronoi_volume_A3": 11.0}, "guest_to_neighbours_A": {"Ti": [2.31, 2.33, 2.47], "Si": [2.65, 2.67, 2.84, 2.88, 2.9, 2.96, 3.2]}, "guest_Voronoi_volume_A3": 15.2, "largest_move_of_the_host_A": 1.18, "guest_Bader_charge_e": -0.89, "guest_Hirshfeld_moment_muB": 0.0}, "PBEsol": {"guest_Hirshfeld_moment_muB": 0.0}, "RPBE": {"guest_Hirshfeld_moment_muB": 0.0}}, {"form": "in place of Co, 1.6 Å from the plane", "such_places_per_nm2": 3.5, "r²SCAN": {"site_without_the_guest": {"neighbours": "7 Si at a mean 2.31 Å and 3 Ti at a mean 2.87 Å", "Voronoi_volume_A3": 10.9}, "guest_off_that_site_A": 0.42, "guest_to_neighbours_A": {"Ti": [2.39, 2.41, 2.46], "Si": [2.75, 2.77, 2.8, 2.84, 2.89, 3.05, 3.07]}, "guest_Voronoi_volume_A3": 15.8, "largest_move_of_the_host_A": 1.04, "guest_Bader_charge_e": -0.84, "guest_Hirshfeld_moment_muB": 0.02, "segregation_energy_eV": -0.34}}, {"form": "in place of Co, 1.7 Å from the plane (the tightest site)", "such_places_per_nm2": 1.17, "r²SCAN": {"site_without_the_guest": {"neighbours": "7 Si at a mean 2.28 Å and 1 Ti at a mean 2.64 Å", "Voronoi_volume_A3": 10.7}, "guest_to_neighbours_A": {"Si": [2.44, 2.48, 2.49, 2.52, 2.6, 2.61, 2.67], "Ti": [2.63]}, "guest_Voronoi_volume_A3": 14.4, "largest_move_of_the_host_A": 0.63, "guest_Bader_charge_e": -0.97, "guest_Hirshfeld_moment_muB": 0.0, "segregation_energy_eV": 0.77}}], "cohesion": {"method": "The cell is parted between its two materials by 13 Å of vacuum, with a dipole correction, and relaxed. The change in the work of separation is the guest's energy on the faces less that in its lowest form at the interface (Rice and Wang's measure), so a positive one strengthens it and a negative one embrittles it. This is ideal brittle parting, with no plasticity, and it matters only as far as the guest gathers there. r²SCAN relaxed 2 of the potential's forms on the faces. The two materials stay joined at the cell's second interface.", "lab_check": "This sort missed its lab check, of the sign of a guest's effect on adhesion. With the guest in the lowest form that counted on either face, r²SCAN (in some cases r²SCAN+rVV10) had the right sign in 12 of 13 cases where it lowers a measured adhesion, and in 6 of 11 where it raises one (3 of 11 before we found values on oxides' faces unsound, and stopped counting them). With the guest kept on the wire's face those were 9 of 13 and 9 of 11. Most of the measurements are loose, and a bare face can be far more reactive than a real one.", "doubts": ["Some of these results are doubtful; see the notes after them."], "with_the_guest_on_the_face_of_the_wire": {"form": "1.8 Å beyond the outermost plane of the face of CoSi2, with one Co site left empty 2.7 Å away", "r²SCAN": {"site_without_the_guest": {"neighbours": "7 Si at a mean 2.29 Å"}, "guest_off_that_site_A": 2.69, "guest_to_neighbours_A": {"Si": [2.1]}, "largest_move_of_the_host_A": 0.19, "guest_Hirshfeld_moment_muB": 0.0, "change_in_work_function_eV": 0.01, "segregation_energy_eV": -3.89}, "PBEsol": {"guest_Hirshfeld_moment_muB": 0.0}, "RPBE": {"guest_Hirshfeld_moment_muB": 0.0}, "change_in_work_of_separation_eV_per_guest": {"r²SCAN": -3.45, "PBEsol": -2.81, "RPBE": -3.15}, "at_this_coverage": {"r²SCAN": {"J_m2": -0.65, "percent_of_the_clean_work": -15.9}}, "agreement": "The methods agree on the sign. In r²SCAN, PBEsol and RPBE it lowers the work of this parting, which isn't the easiest. They span 0.64 eV, or 19% of the largest."}, "with_the_guest_on_the_face_of_the_other_material": {"form": "1.9 Å beyond the outermost plane of the face of Ti, with one Co site left empty on the other face", "r²SCAN": {"site_without_the_guest": {"neighbours": "7 Si at a mean 2.29 Å"}, "guest_to_neighbours_A": {"Ti": [2.5, 2.5, 2.52]}, "largest_move_of_the_host_A": 0.14, "guest_Hirshfeld_moment_muB": 0.14, "change_in_work_function_eV": 0.01, "segregation_energy_eV": -5.5}, "PBEsol": {"guest_Hirshfeld_moment_muB": 0.04}, "RPBE": {"guest_Hirshfeld_moment_muB": 0.1}, "change_in_work_of_separation_eV_per_guest": {"r²SCAN": -5.06, "PBEsol": -4.4, "RPBE": -4.64}, "at_this_coverage": {"r²SCAN": {"J_m2": -0.95, "percent_of_the_clean_work": -23.3}}, "agreement": "The methods agree on the sign. In r²SCAN, PBEsol and RPBE it lowers the work of separation of the interface. They span 0.66 eV, or 13% of the largest."}, "notes_on_the_results": {"doubts": ["In r²SCAN, PBEsol and RPBE, on the faces, the cell without the guest is magnetic, and the guest can change its moments.", "The clean CoSi2 parts more easily within itself, so this isn't where the joint would break, and its own atoms may also gain by staying on the other face."]}}, "structure": {"about": "The lowest form at the interface, relaxed in r²SCAN, in Å, from the guest outwards. The interface is normal to z.", "cell": [[9.396, 3.255, 0.0], [-7.517, 6.51, 0.0], [0.0, 0.0, 24.549]], "atoms": "Cl 0.00 0.00 0.00; Ti -1.69 0.82 1.35; Ti -0.25 -1.79 1.47; Ti 1.54 1.05 1.62; Si 2.14 1.06 -1.15; Si -2.12 1.05 -1.23; Si 0.03 -2.58 -1.18; Si 2.23 -1.36 1.21; Si -0.01 -0.19 -2.89; Si 0.04 2.86 0.77; Si -2.60 -1.70 0.77; Co -1.90 3.08 -0.29; Co 1.99 3.08 -0.18; Co 3.68 -0.27 -0.23; Co -3.77 -0.15 -0.29; Co 1.84 -3.32 -0.09; Co -1.86 -3.40 -0.38; Co 1.86 0.91 -3.32; Co -1.87 0.88 -3.38; Co 0.02 -2.33 -3.36; Ti -1.24 -0.31 4.01; Si -3.80 2.00 0.40; Ti 1.76 -0.90 3.85; Si 3.92 1.81 0.50; Si 0.03 4.22 -1.19; Si 1.89 3.11 -2.59; Ti -1.12 3.30 2.80; Si -1.87 3.10 -2.64; Si -0.13 -4.45 0.60; Si 3.73 -2.36 -1.11; Ti 1.40 -3.50 2.56; Si 3.76 -0.24 -2.62; Si -3.80 -0.21 -2.64; Si 0.00 2.01 -4.18; Si 1.91 -3.43 -2.58; Ti -3.75 -0.90 2.72; Ti 0.61 1.72 4.37; Si -1.90 -3.43 -2.68; Si 1.92 -1.28 -4.17; Si -1.91 -1.30 -4.19; Ti -2.17 -3.65 2.46; Ti 4.38 -0.01 2.32; Ti 1.36 3.91 2.78; Ti -3.61 1.55 3.29; Ti 4.12 -2.63 1.95; Co 0.01 4.15 -3.40; Co 3.76 -2.38 -3.38; Ti -0.18 -3.14 4.64; Co -3.79 -2.37 -3.41; Ti 3.33 1.46 4.29; Si 5.57 0.85 -1.20; Si -5.65 0.98 -1.11; Si 5.72 -1.26 0.38; Ti -5.65 0.71 1.55; Si 3.74 2.00 -4.15; Si -3.75 1.97 -4.17; Si 1.88 0.90 -5.66; Si -1.89 0.88 -5.69; Ti -2.04 2.60 5.12; Si 0.00 -4.51 -4.18; Si 0.00 -2.37 -5.69; Ti -3.18 -2.27 4.82; Ti 4.46 -1.39 4.55; Ti -0.05 -1.22 6.49; Ti -3.59 0.51 5.55; Co -5.64 0.93 -3.36; Co 0.00 1.96 -6.44; Ti 2.59 -3.50 5.14; Co 1.89 -1.27 -6.43; Co -1.88 -1.30 -6.46; Ti 1.92 0.71 6.67; Si 0.01 4.15 -5.71; Si 5.64 -1.29 -4.18; Si 0.00 -0.21 -7.20; Si 3.77 -2.37 -5.69; Ti -0.77 1.47 7.04; Si -3.77 -2.37 -5.71; Ti 1.22 3.40 6.56; Co 3.75 1.98 -6.43; Co -3.76 1.97 -6.45; Ti -6.24 0.89 4.57; Ti 2.68 -1.91 7.06; Co 0.00 -4.53 -6.46; Ti -2.76 -0.93 7.42; Ti -1.81 -3.39 6.99; Si -1.87 3.05 -7.20; Si 1.87 3.06 -7.20; Si -5.64 0.90 -5.67; Si -3.76 -0.21 -7.19; Si 3.76 -0.19 -7.20; Si 1.89 -3.45 -7.20; Si -1.88 -3.46 -7.25; Ti 4.76 0.04 6.85; Ti 0.92 -4.14 7.22; Co 5.64 -1.29 -6.46; Ti 7.16 -1.71 4.91; Si 0.01 1.95 -8.73; Ti -5.48 -0.41 7.06; Si 1.89 -1.28 -8.72; Si -1.88 -1.31 -8.75; Ti -3.75 1.91 8.05; Ti 1.18 -0.60 9.07; Ti 0.98 2.20 9.07; Co 0.01 -0.22 -9.50; Ti -1.30 0.33 9.42; Ti -0.63 -2.56 9.23; Ti 5.65 -2.54 7.40; Si 3.75 1.95 -8.72; Si -3.76 1.96 -8.73; Ti 3.50 0.98 9.07; Si 0.00 -4.55 -8.74; Co -1.86 3.03 -9.48; Co 1.88 3.04 -9.50; Co -3.77 -0.23 -9.48; Co 3.76 -0.21 -9.50; Co 1.88 -3.45 -9.48; Ti 3.94 -1.63 9.42; Co -1.88 -3.47 -9.57; Si -1.88 0.85 -10.24; Si 5.65 -1.30 -8.75; Si 1.88 0.87 -10.29; Si 0.01 -2.38 -10.29; Ti -1.88 2.94 10.02; Ti -3.82 -0.17 10.02; Ti 1.96 -3.44 10.02; Ti 6.11 0.39 9.23; Si 0.01 4.11 -10.29; Si 3.79 -2.38 -10.25; Si -3.77 -2.39 -10.29; Ti -6.38 0.63 9.42; Si -0.04 1.80 11.36; Si -1.88 -1.39 11.30; Si 2.04 -1.27 11.36; Si -5.65 0.89 -10.24; Si 0.00 -0.23 -11.74; Co 1.89 0.86 11.90; Si 3.66 2.06 11.36; Co 0.08 -2.34 11.89; Ti 7.70 -1.76 9.23; Si -3.75 1.95 11.39; Si -0.06 -4.51 11.30; Co -1.95 0.79 11.99; Si -1.83 2.98 -11.71; Si 1.88 3.04 -11.74; Si -3.81 -0.23 -11.71; Si 3.78 -0.23 -11.74; Si 1.91 -3.42 -11.71; Si -1.87 -3.48 -11.81; Co 0.02 4.02 11.89; Co -3.84 -2.36 11.89; Si 5.72 -1.27 11.30; Co 3.87 -2.42 11.99; Co -5.66 0.96 11.99"}, "notes_on_the_results": {"doubts": ["A form at the interface that relaxed about 2.2 eV lower isn't counted, since in it the materials mixed.", "A form that counts at the interface moves three or more of the host's atoms by over 0.6 Å in this narrow cell, so its energy may depend on the coverage. ", "In r²SCAN, at the interface, the cell without the guest is magnetic, which may be an artefact."]}, "run_times": ["relaxations with the learned potential PET-MAD, which propose the guest's sites, 3 runs (96 to 153 atoms): 46 to 390 s each on 16 vCPUs (AMD EPYC).", "r²SCAN relaxation, 12 runs (96 to 153 atoms): 48 to 2,330 s each on 8 vCPUs (AMD EPYC, Intel Xeon).", "r²SCAN single point, with a search for lower electronic states, in the DFT code, 4 runs (96 atoms): 340 to 477 s each on 8 vCPUs (AMD EPYC).", "PBEsol stresses of the perfect crystal, for its lattice, in the DFT code (3 atoms): 6 s on 16 vCPUs (AMD EPYC).", "PBEsol single point, with a search for lower electronic states, in the DFT code, 2 runs (96 atoms): 176 to 418 s each on 8 vCPUs (AMD EPYC, Intel Xeon).", "RPBE stresses of the perfect crystal, for its lattice, in the DFT code (3 atoms): 6 s on 16 vCPUs (AMD EPYC).", "RPBE single point, with a search for lower electronic states, in the DFT code, 2 runs (96 atoms): 163 to 1,002 s each on 8 vCPUs (AMD EPYC, Intel Xeon).", "r²SCAN single point, with a search for lower electronic states, in the DFT code (153 atoms): 7,226 s on 16 vCPUs (AMD EPYC).", "r²SCAN single point, with a search for lower electronic states, in the DFT code, 8 runs (153 to 324 atoms): 60 to 122 s each on one H100.", "PBEsol single point, with a search for lower electronic states, in the DFT code, 3 runs (153 atoms): 22 to 32 s each on one H100.", "PBEsol single point, with a search for lower electronic states, in the DFT code, 2 runs (153 atoms): 17 to 31 s each on one H200.", "RPBE single point, with a search for lower electronic states, in the DFT code, 3 runs (153 atoms): 22 to 32 s each on one H100.", "RPBE single point, with a search for lower electronic states, in the DFT code, 2 runs (153 atoms): 24 to 29 s each on one H200.", "r²SCAN relaxation (153 atoms): 25 s on one H200.", "r²SCAN relaxation, 4 runs (153 to 324 atoms): 11 to 35 s each on one H100.", "r²SCAN single point, with a search for lower electronic states, in the DFT code (153 atoms): 63 s on one H200."]}